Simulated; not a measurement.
{"formula": "Mg6GaBi3", "space_group": "Pbam", "property": "Bader charges", "method": {"name": "r²SCAN+rVV10, with Bader's analysis of the density", "program": "our DFT code", "known_error": "In our tests on over 100 crystals, our DFT code's and VASP's mean charges of an element differed by 0.01 e in the median, and by about 0.3 e at most, in perchlorates, where our DFT code's match a calculation with all the electrons."}, "notes": ["Sites are numbered by element in the order of the structure's list, and are given only where an element's atoms differ by 0.05 e or more.", "A Bader charge is not an oxidation state: in a salt it's usually smaller, and in an alloy it also counts how the atoms share the space.", "Our own script averages the atoms' charges, and gives any maximum of the density on a bond between two like atoms of a non-metal or metalloid to those atoms.", "Electrons between the atoms, as in an electride, count as an atom's unless the density has a maximum there.", "The values leave out spin–orbit coupling."], "values": {"mean_charges_e": {"Mg": 1.48, "Ga": -2.24, "Bi": -2.22}, "charges_of_unlike_sites_e": {"Mg1": 1.45, "Mg2": 1.51, "Mg3": 1.48, "Bi1": -2.4, "Bi2": -2.12}, "mean_basin_volumes_Å3": {"Mg": 8.7, "Ga": 43.2, "Bi": 54.5}}, "structure": {"cell": {"a": 8.377, "b": 13.969, "c": 4.422}, "sites": [["Mg", "4g", 0.0524, 0.2819, 0], ["Mg", "4g", 0.1508, 0.9322, 0], ["Mg", "4h", 0.1994, 0.5771, 0.5], ["Ga", "2b", 0, 0, 0.5], ["Bi", "2c", 0, 0.5, 0], ["Bi", "4h", 0.1784, 0.7858, 0.5]], "relaxed_in": "r²SCAN+rVV10", "starting_structure": "a calculated one from the Alexandria database"}, "ground_state": {"method": "r²SCAN+rVV10", "program": "our DFT code", "energy_above_hull_meV_per_atom": 93, "magnetic_order": "none"}, "notes_on_the_results": {"notes": ["The remaining notes are on the crystal's structure and ground state.", "The crystal's relaxation began in space group P2_1/c with 20 atoms in the primitive cell, and ended within 0.03 Å of the higher symmetry of space group Pbam."]}, "run_times": {"this_property": ["Our DFT code, r²SCAN+rVV10 single point with Bader charges (20 atoms, 180 k-points): 47 s on 16 vCPUs (Intel Xeon)."]}}